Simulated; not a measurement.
{"formula": "Cu3AsS4", "space_group": "I-42m", "property": "point defect", "of": {"defect": "interstitial Cu"}, "method": {"name": "r²SCAN supercell at one k-point, searched from several starting structures in PBEsol, corrected for its size, and set against HSE06's band edges", "program": "VASP 6.6.1, with our DFT code for the band edges and the permittivity, and pydefect 0.10.1 for the correction", "known_error": "This sort of defect wasn't checked systematically, but donors' levels deeper than 0.1 eV were 0.4 eV from measured ones on average, and anion vacancies' 0.6 eV; formation energies were 0.5 eV off for Schottky and Frenkel pairs, nearly all in halides, and a like calculation of neutral oxygen vacancies was 0.8 eV off; those tests had no host whose gap r²SCAN closes."}, "notes": ["Where Cu has a partly filled d or f shell, its levels are less sure, since r²SCAN misplaces such a shell.", "The remaining notes are on the crystal's structure and ground state.", "r²SCAN puts Cu's and Ag's filled d levels too high, so such a compound's gap is typically 0.6 to 1.1 eV too narrow, and can close."], "caution": "Some of these results are doubtful; see the notes after them.", "values": {"host_band_gap_eV": 0.73, "stable_charges": [1, 0], "further_charges_may_be_stable": true, "transition_levels": [{"charges": "+1/0", "above_valence_band_eV": null, "below_conduction_band_eV": null}], "formation_energy_with_fermi_level_at_valence_band_top_eV": {"+1": 1.25, "0": null}, "formation_energy_with_fermi_level_in_mid_gap_eV": 1.61, "growth_for_these_energies": {"favours_the_defect": "most", "chemical_potentials_from_elements_at_0_K_eV": {"Cu": -0.58}, "in_equilibrium_with": ["the phases into which the crystal would decompose, in its place", "solid Cu₉As₄S₁₂ (structure by analogy)", "solid CuS from our own calculations"]}}, "structure": {"cell": {"a": 5.259, "c": 10.481}, "sites": [["Cu", "2a", 0, 0, 0], ["Cu", "4d", 0, 0.5, 0.25], ["As", "2b", 0, 0, 0.5], ["S", "8i", 0.2531, 0.2531, 0.1258]], "relaxed_in": "r²SCAN", "starting_structure": "a calculated one from the Materials Cloud three-dimensional crystals database, as copied in the data set Massive Atomic Diversity"}, "ground_state": {"method": "r²SCAN", "program": "our DFT code", "energy_above_hull_meV_per_atom": 22, "magnetic_order": "none"}, "notes_on_the_results": {"notes": ["Charges from +3 to −1 were calculated, in a supercell of 48 atoms whose images lie 9.8 Å apart. There, at one mean-value k-point, away from Γ, VASP relaxed nine defect structures with PBEsol, and then, with r²SCAN, the best at each charge that the defect held. A relaxation stops, often at its first step in the second functional, once it is predicted to gain under 4 meV more in the first or 8 meV in the second, and that gain is counted. One that runs out of steps may have up to 50 meV left. The size correction (after Kumagai and Oba) uses a static permittivity of 15.9 to 16.4 by axis, from our DFT code's perturbation theory with r²SCAN. That functional gives this crystal next to no gap, so the permittivity is a rough one, from a coarse k-mesh that avoids the points of high symmetry.", "Aligned by the mean electrostatic potential, HSE06's valence-band top lies 0.61 eV below r²SCAN's, and its conduction-band bottom 0.10 eV above r²SCAN's, whose gap is 0.01 eV with the supercell's settings. Since its bands meet or nearly do, r²SCAN's edges needn't be the same states as HSE06's, so whatever rests on them is rough. Unless it is said below, a deep level stays put while those edges move, so its depth changes by that edge's shift.", "The level (+1/0) isn't settled: at a charge of 0, not every starting structure settled in the search for a distortion that traps its electron. It isn't known whether the defect can turn negative.", "At a charge of +1, it has 4 S at 2.36 Å, 4 Cu at 2.61 to 2.65 Å and 2 As at 2.78 Å.", "These energies put the crystal 22 meV per atom above its competing phases of other formulas, which is within the functional's error, so it is taken as level with them, which narrows the chemical potentials' range or fixes them. From its element at 0 K, whatever else that would form, it costs 0.59 eV less.", "These further numbers aren't settled. With a calculated band mass of 0.42 free-electron masses, a hydrogen-like model would bind the electron at a charge of 0 by roughly 0.022 eV.", "These numbers aren't settled, and are only for information. With the Fermi level at the valence-band top, the formation energy came out at 1.95 eV or less at a charge of 0. A bound isn't a run's energy, but that of the next charge with a weakly bound carrier added.", "With the Fermi level at the valence-band top, the formation energy is 2.73 eV at a charge of −1. By these runs that charge is never stable, and in a larger cell the defect may not keep it.", "Only its likeliest places were calculated, so a lower one may have been missed. With so narrow a gap in r²SCAN the bands are far from parabolic, so the band mass is rough, and so is a shallow level's depth. Only the nearest neighbours are listed, so longer bonds may be left out."]}, "run_times": {"this_property": ["Our DFT code, r²SCAN single point, 2 runs (8 atoms): 7 s (75 k-points) and 11 s (245 k-points) on 4 vCPUs (AMD EPYC).", "Our DFT code, r²SCAN single point with band energies, 3 runs (8 atoms, 147 k-points): from 12 s (bands at 4 k-points) to 22 s (bands at 90 k-points) on 4 vCPUs (AMD EPYC), summing to 47 s.", "Our DFT code, r²SCAN single point with band energies (8 atoms, 147 k-points, bands at 463 k-points): 17 s on 16 vCPUs (AMD EPYC).", "Our DFT code, HSE06 single point with band energies, 2 runs (8 atoms, 5×5×5 k-mesh): 54 s (bands at 3 k-points) and 58 s (bands at 4 k-points) on 16 vCPUs (AMD EPYC).", "Our DFT code, HSE06 single point (8 atoms, 5×5×5 k-mesh): 28 s on 16 vCPUs (AMD EPYC).", "Our DFT code, r²SCAN DFPT permittivity and Born charges with their ground state (8 atoms, 75 k-points): 3.4 min on 4 vCPUs (AMD EPYC).", "Our DFT code, r²SCAN DFPT Γ-point phonons with their ground state (8 atoms, 75 k-points): 24 min on 4 vCPUs (AMD EPYC).", "pydefect, finite-size charge corrections, 10 runs: 2 to 4 s each on 4 vCPUs, summing to 28 s.", "Its runs, timed or not, include those on the perfect crystal, and any on an element, but not those behind its hull of competing phases."]}}